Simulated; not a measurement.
{"formula": "MnCO3", "space_group": "R-3c", "property": "electronic permittivity and Born charges", "method": {"name": "HSE06 perturbation theory, with the ions held, on the structure from r²SCAN+U (U = 1.7 eV on Mn), in its magnetic order", "program": "dft", "known_error": "In our tests of HSE06 on 15 magnetic insulators, beside four in which it gave no value or didn't finish, the electronic permittivity was typically 6% from the measured one, and no crystal's mean error was much over 10%, except in two compounds of Eu, whose values were 20 and 51% too high."}, "notes": ["The indices and the reflectance, at normal incidence, hold well below the gap and above the vibrations, and the polarisability is by Clausius and Mossotti's relation. A single permittivity is a mean over directions, and the single index and the reflectance follow from the mean electronic permittivity. The principal indices are listed lowest first, and the birefringence is their spread.", "Tensors have x along a and y in the plane of a and b, and a Born tensor is that of the atom at its site's listed position, with a row for each direction of the field.", "The structure's stability wasn't tested in HSE06.", "The remaining notes are on the crystal's structure and ground state.", "In our tests on oxides of divalent Mn or Ni, the gap in r²SCAN with a U was mostly too narrow, by up to 1.8 eV.", "r²SCAN+U can choose the wrong magnetic order, or give one to a crystal that really has none."], "values": {"electronic_permittivity": 3.05, "refractive_index": 1.75, "principal_refractive_indices": [1.606, 1.811, 1.811], "birefringence": 0.205, "reflectance_below_the_gap": 0.074, "electronic_polarisability_Å3_per_formula_unit": 5.01, "electronic_permittivity_tensor": [[3.28, 0, 0], [0, 3.28, 0], [0, 0, 2.58]], "born_charges_e": [{"site": "Mn", "mean": 2.51, "tensor": [[2.56, 0.22, 0], [-0.22, 2.56, 0], [0, 0, 2.41]]}, {"site": "C", "mean": 2.41, "tensor": [[3.43, 0, 0], [0, 3.43, 0], [0, 0, 0.38]]}, {"site": "O", "mean": -1.64, "tensor": [[-2.71, 0, 0], [0, -1.28, -0.29], [0, -0.24, -0.93]]}]}, "measured": ["The measured refractive index is 1.816, for light polarised in the basal plane, extrapolated to pure MnCO₃, by fitting indices against composition, on natural crystals (assessed by Wayland, 1942).", "An index that is measured with visible or near-infrared light lies above its long-wavelength limit, and the more so the nearer the light is to the gap.", "Measured: refractive index 1.738 (calcite type, geometric mean of ordinary (twice) and extraordinary indices).", "Measured: size of the birefringence 0.22 (rhodochrosite, at 589 nm).", "Measured: size of the birefringence 0.218 (rhodochrosite, at 589 nm)."], "structure": {"cell": {"a": 4.788, "c": 15.629}, "sites": [["Mn", "6b", 0, 0, 0], ["C", "6a", 0, 0, 0.25], ["O", "18e", 0.2686, 0, 0.25]], "relaxed_in": "r²SCAN+U (U = 1.7 eV on Mn)", "starting_structure": "a measured one from the Crystallography Open Database"}, "ground_state": {"method": "r²SCAN+U", "program": "dft", "energy_above_hull_meV_per_atom": 0, "magnetic_order": "antiferromagnetic"}, "run_times": {"this_property": ["HSE06 single point (10 atoms, 25 k-points, spin-polarised): 11 s on 16 vCPUs (AMD EPYC).", "HSE06 DFPT permittivity and Born charges with their ground state (10 atoms, 25 k-points, 72-point k-mesh for the field's response in a reduced basis, 3×3×3 k-mesh for the exact exchange in that response, spin-polarised): 10 min on 32 vCPUs (AMD EPYC).", "Together these used 5.5 vCPU-hours."]}}